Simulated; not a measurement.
{"formula": "MgMnSnF6", "space_group": "P312", "property": "refractive index and optical absorption", "method": {"name": "r²SCAN+U by independent particles, moved to HSE06's gap, without excitons, local fields, phonons or spin–orbit coupling", "program": "dft", "known_error": "We have no test on magnets, and in our tests on 54 other crystals with direct gaps over 1.2 eV, it missed the refractive index measured below the gap by 3% on average."}, "notes": ["In a magnet one shift for all transitions is crude, and those within an ion's own shell, which colour many such crystals, are missing.", "The onsets share the error of HSE06's gap. We have no test on such salts of divalent manganese, and in our tests on ten ionic halides without moments, to which it gave 4 to 6 eV, HSE06 was 1.1 to 2.6 eV narrower than the measured band gap.", "The remaining notes are on the crystal's structure and ground state.", "In our tests on five chlorides and bromides, the gap in r²SCAN with a U was up to 1.5 eV too narrow. We have tested no fluoride, whose gap may be several eV too narrow.", "r²SCAN+U can choose the wrong magnetic order, or give one to a crystal that really has none."], "caution": "The crystal's structure or ground state is in some doubt; see the notes after the results.", "values": {"refractive_index_at_long_wavelengths": 1.61, "electronic_permittivity": 2.59, "refractive_index_at_589_nm": 1.64, "birefringence_at_long_wavelengths": 0.003, "birefringence_at_589_nm": 0.003, "abbe_number": 32, "onset_of_direct_absorption_at_1_per_μm_eV": 5.18, "onset_above_band_gap_eV": 0.67, "onset_of_direct_absorption_at_10_per_μm_eV": 5.49, "direct_absorption_at_589_nm_per_μm": 0, "efficiency_of_an_ideal_solar_cell_0.5_μm_thick_by_direct_absorption_percent": 0.0}, "structure": {"cell": {"a": 5.43, "c": 5.032}, "sites": [["Mg", "1a", 0, 0, 0], ["Mn", "1c", "1/3", "2/3", 0], ["Sn", "1f", "2/3", "1/3", 0.5], ["F", "6l", 0.0189, 0.3161, 0.7831]], "relaxed_in": "r²SCAN+U (U = 1.7 eV on Mn)", "starting_structure": "a calculated one from the Alexandria database"}, "ground_state": {"method": "r²SCAN+U", "program": "dft", "energy_above_hull_meV_per_atom": 69, "magnetic_order": "ferromagnetic", "kind_of_order_is_decided_in_this_method": false}, "notes_on_the_results": {"notes": ["Every transition is moved up by 1.08 eV, which makes the least direct gap 5.07 eV, as in HSE06. The band gap in HSE06 is 4.51 eV, and without phonons nothing is absorbed between the two.", "The transition across r²SCAN+U's least direct gap, at A, is forbidden or nearly so: its Kane energy 2|p|²/m is under 0.01 eV. The first transition at that point whose mean Kane energy is 1 eV or more lies 0.41 eV higher.", "Some polarisation reaches 1 per μm at 5.09 eV, and at 5.24 eV all of them do, a spread of 0.15 eV. By axis, it is first reached at 5.24 eV across c and 5.09 eV along c.", "Up to 12 eV, the mean ε₂, smoothed, has peaks of 3.4 at 6.5 eV and 2.5 at 10.4 eV.", "The remaining notes are on the crystal's structure and ground state.", "The magnetic order is undecided, since the lowest states are too close to rank with confidence.", "The gap depends on the order: in r²SCAN+U and on the same k-points, another state, with opposed spins and no net moment, has a gap that is 0.28 eV wider."]}, "run_times": {"this_property": ["HSE06 single point with band energies (9 atoms, 4×4×4 k-mesh, bands at 2 k-points, spin-polarised): 53 s on 16 vCPUs (AMD EPYC).", "r²SCAN+U single point with independent-particle optics, 2 runs (9 atoms, 392 k-points, spin-polarised): 63 s (1 k-point for the optics, 22 empty bands) and 7.4 min (33 empty bands) on 4 vCPUs (AMD EPYC).", "Together these used 48 vCPU-minutes."]}}